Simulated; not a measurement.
{"formula": "YAuOTe", "space_group": "Cmme", "property": "band gap under pressure", "method": {"name": "r²SCAN, from cells of slightly less and more volume with the shape and atoms relaxed, at 0 K", "program": "dft", "known_error": "In our tests of r²SCAN on nine mostly stiff crystals without moments, the gap's dE/d ln V was on average 1.0 eV from the measured one and its dE/dP 7 meV per GPa, though a soft crystal's error per GPa can be many times that."}, "notes": ["The slopes leave out spin–orbit coupling, which can change them.", "The remaining notes are on the crystal's structure and ground state.", "With spin–orbit coupling a gap in r²SCAN is usually too narrow, so it needn't be nearer the real one than the gap without."], "caution": "The crystal's structure or ground state is in some doubt; see the notes after the results.", "structure": {"cell": {"a": 5.683, "b": 5.715, "c": 10.326}, "sites": [["Y", "4g", 0, 0.25, 0.3975], ["Au", "4e", 0.25, 0.25, 0], ["O", "4b", 0.25, 0, 0.5], ["Te", "4g", 0, 0.25, 0.779]], "relaxed_in": "r²SCAN", "starting_structure": "a calculated one from the Open Quantum Materials Database"}, "values": {"gap_slope_with_pressure_meV_per_GPa": -21.7, "gap_slope_with_log_volume_eV": 1.79, "least_direct_gap_slope_with_log_volume_eV": 2.87, "hydrostatic_bulk_modulus_GPa": 82.6}, "ground_state": {"method": "r²SCAN", "program": "dft", "energy_above_hull_meV_per_atom": 80, "band_gap_eV": 0.51, "band_gap_with_spin_orbit_eV": 0.37, "magnetic_order": "none"}, "notes_on_the_results": {"notes": ["With 2% less and more volume (steps of 0.02 in ln V), and the shape and atoms relaxed, the pressure changes by +1.73 and −1.57 GPa, which is a bulk modulus of 82.6 GPa. Each 1% of volume changes a by 0.28%, b by 0.31% and c by 0.40%.", "The r²SCAN gap changes by −37 meV when squeezed and by +34 meV when stretched, so dE/d ln V is 1.79 eV and dE/dP is −21.7 meV per GPa.", "The least direct gap changes by −59 meV when squeezed and by +56 meV when stretched, so its dE/d ln V is 2.87 eV and its dE/dP is −34.7 meV per GPa.", "The remaining notes are on the crystal's structure and ground state.", "Without spin–orbit coupling, a narrow gap in r²SCAN of a compound of Sb, Te, Hg or Tl can be too wide as well as too narrow."]}, "run_times": {"this_property": ["r²SCAN relaxation in a fixed cell, 8 runs (8 atoms, 256 k-points): from 7 s (2 steps) to 13 s (3 steps) on 16 vCPUs, summing to 74 s.", "r²SCAN single point with band energies, 3 runs (8 atoms, 128 k-points, bands at 44 k-points): 8 to 9 s each on 4 vCPUs (AMD EPYC), summing to 25 s.", "Together these used 21 vCPU-minutes."]}}